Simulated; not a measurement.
{"series": "The ions of Sc(OEt)2X, in the gas", "what_changes": "the ligand X", "about": "These values are gathered from the members' own records, and the series may have further members that aren't given here. A pair of members is compared in the methods that have both. The methods disagree on it if two put it in opposite orders, each by more than any stated margin, and it's otherwise too close to tell if one is within that margin. Signs are counted likewise. A percentage is null where the mean size is within the margin. Agreement between methods doesn't show that they're right.", "quantities": [{"quantity": "the vertical ionisation energy, in eV", "methods_and_checks": ["Single points in PySCF, in a triple-zeta basis with diffuse functions (quadruple zeta for CCSD(T)), on ωB97X-D3(BJ) structures, with a shared spin–orbit shift and, unless the value is vertical, zero-point energy. A member may never have been made. The check that follows covers only the members that are marked as within it. On 24 measured vertical ionisation energies of transition metals' compounds (d⁰ and d¹⁰ halides and oxides, metallocenes and two carbonyls), ωB97M-V is off by a mean of 0.22 eV (2.3%), which passes the limit of 5% that was set beforehand, as do its trends."], "members": [{"member": "Sc(NH2)(OEt)2 (X = NH2, amido)", "ωB97M-V": 8.9, "PBE0-D3(BJ)": 8.63, "r²SCAN-D4": 8.29, "B2GP-PLYP-D3(BJ)": 8.81, "CCSD(T)": 8.9}, {"member": "Sc(OH)(OEt)2 (X = OH, hydroxo)", "ωB97M-V": 9.59, "PBE0-D3(BJ)": 9.05, "r²SCAN-D4": 8.65, "B2GP-PLYP-D3(BJ)": 9.71, "CCSD(T)": 9.65}, {"member": "Sc(OEt)3 (X = OEt, ethoxo)", "ωB97M-V": 9.32, "PBE0-D3(BJ)": 8.69, "r²SCAN-D4": 8.26, "B2GP-PLYP-D3(BJ)": 9.45}], "agreement": {"margin": 0.05, "all methods": {"on_each_member's_sign": {"agree": 3, "disagree": 0}, "on_each_pair's_order": {"agree": 2, "disagree": 0, "too_close_to_tell": 1}}, "PBE0-D3(BJ) against ωB97M-V": {"on_each_member's_sign": {"agree": 3, "disagree": 0}, "on_each_pair's_order": {"agree": 3, "disagree": 0}, "mean_difference": -0.48, "mean_absolute_difference_as_percent_of_the_mean_size": 5.2, "mean_absolute_difference_in_changes_between_members_as_percent_of_their_mean_size": 52.2}, "r²SCAN-D4 against ωB97M-V": {"on_each_member's_sign": {"agree": 3, "disagree": 0}, "on_each_pair's_order": {"agree": 2, "disagree": 0, "too_close_to_tell": 1}, "mean_difference": -0.87, "mean_absolute_difference_as_percent_of_the_mean_size": 9.4, "mean_absolute_difference_in_changes_between_members_as_percent_of_their_mean_size": 65.2}, "B2GP-PLYP-D3(BJ) against ωB97M-V": {"on_each_member's_sign": {"agree": 3, "disagree": 0}, "on_each_pair's_order": {"agree": 3, "disagree": 0}, "mean_difference": 0.0533, "mean_absolute_difference_as_percent_of_the_mean_size": 1.2, "mean_absolute_difference_in_changes_between_members_as_percent_of_their_mean_size": 31.9}, "CCSD(T) against ωB97M-V": {"on_each_member's_sign": {"agree": 2, "disagree": 0}, "on_each_pair's_order": {"agree": 1, "disagree": 0}, "mean_difference": 0.03, "mean_absolute_difference_as_percent_of_the_mean_size": 0.3, "mean_absolute_difference_in_changes_between_members_as_percent_of_their_mean_size": 8.7}}}, {"quantity": "the adiabatic ionisation energy, in eV", "methods_and_checks": ["Single points in PySCF, in a triple-zeta basis with diffuse functions (quadruple zeta for CCSD(T)), on ωB97X-D3(BJ) structures, with a shared spin–orbit shift and, unless the value is vertical, zero-point energy. A member may never have been made. Each ion has the lowest form that any start reached. Other isomers weren't searched for, and may lie lower. The check that follows covers only the members that are marked as within it. On 23 measured adiabatic ionisation energies of transition metals' compounds (small oxides, carbonyls, Cp compounds and three monofluorides), ωB97M-V is off by a mean of 0.22 eV (2.9%), which passes the limit of 5% that was set beforehand, as do its trends."], "members": [{"member": "Sc(NH2)(OEt)2 (X = NH2, amido)", "ωB97M-V": 8.22, "PBE0-D3(BJ)": 8.08, "r²SCAN-D4": 7.98, "B2GP-PLYP-D3(BJ)": 8.15, "CCSD(T)": 8.23}, {"member": "Sc(OH)(OEt)2 (X = OH, hydroxo)", "ωB97M-V": 8.81, "PBE0-D3(BJ)": 8.63, "r²SCAN-D4": 8.47, "B2GP-PLYP-D3(BJ)": 8.94, "CCSD(T)": 9.02}, {"member": "Sc(OEt)3 (X = OEt, ethoxo)", "ωB97M-V": 8.69, "PBE0-D3(BJ)": 8.49, "r²SCAN-D4": 8.3, "B2GP-PLYP-D3(BJ)": 8.81}], "agreement": {"margin": 0.05, "all methods": {"on_each_member's_sign": {"agree": 3, "disagree": 0}, "on_each_pair's_order": {"agree": 3, "disagree": 0}}, "PBE0-D3(BJ) against ωB97M-V": {"on_each_member's_sign": {"agree": 3, "disagree": 0}, "on_each_pair's_order": {"agree": 3, "disagree": 0}, "mean_difference": -0.173, "mean_absolute_difference_as_percent_of_the_mean_size": 2.0, "mean_absolute_difference_in_changes_between_members_as_percent_of_their_mean_size": 10.2}, "r²SCAN-D4 against ωB97M-V": {"on_each_member's_sign": {"agree": 3, "disagree": 0}, "on_each_pair's_order": {"agree": 3, "disagree": 0}, "mean_difference": -0.323, "mean_absolute_difference_as_percent_of_the_mean_size": 3.8, "mean_absolute_difference_in_changes_between_members_as_percent_of_their_mean_size": 25.4}, "B2GP-PLYP-D3(BJ) against ωB97M-V": {"on_each_member's_sign": {"agree": 3, "disagree": 0}, "on_each_pair's_order": {"agree": 3, "disagree": 0}, "mean_difference": 0.06, "mean_absolute_difference_as_percent_of_the_mean_size": 1.2, "mean_absolute_difference_in_changes_between_members_as_percent_of_their_mean_size": 33.9}, "CCSD(T) against ωB97M-V": {"on_each_member's_sign": {"agree": 2, "disagree": 0}, "on_each_pair's_order": {"agree": 1, "disagree": 0}, "mean_difference": 0.11, "mean_absolute_difference_as_percent_of_the_mean_size": 1.3, "mean_absolute_difference_in_changes_between_members_as_percent_of_their_mean_size": 33.9}}}, {"quantity": "the adiabatic electron affinity, in eV", "methods_and_checks": ["Single points in PySCF, in a triple-zeta basis with diffuse functions (quadruple zeta for CCSD(T)), on ωB97X-D3(BJ) structures, with a shared spin–orbit shift and, unless the value is vertical, zero-point energy. A member may never have been made. Each ion has the lowest form that any start reached. Other isomers weren't searched for, and may lie lower. The check that follows covers only the members that are marked as within it. On 36 measured adiabatic electron affinities of transition metals' compounds (mostly oxides and carbonyls, with only two halides), ωB97M-V is off by a mean of 0.20 eV (9.8%), which passes the limit of 12% that was set beforehand, as do its trends."], "members": [{"member": "Sc(NH2)(OEt)2 (X = NH2, amido)", "ωB97M-V": 0.12, "PBE0-D3(BJ)": 0.28, "r²SCAN-D4": 0.33, "B2GP-PLYP-D3(BJ)": 0.19, "CCSD(T)": 0.26}, {"member": "Sc(OH)(OEt)2 (X = OH, hydroxo)", "ωB97M-V": 0.18, "PBE0-D3(BJ)": 0.34, "r²SCAN-D4": 0.39, "B2GP-PLYP-D3(BJ)": 0.22, "CCSD(T)": 0.28}, {"member": "Sc(OEt)3 (X = OEt, ethoxo)", "ωB97M-V": 0.18, "PBE0-D3(BJ)": 0.33, "r²SCAN-D4": 0.4, "B2GP-PLYP-D3(BJ)": 0.2}], "agreement": {"margin": 0.05, "all methods": {"on_each_member's_sign": {"agree": 3, "disagree": 0}, "on_each_pair's_order": {"agree": 0, "disagree": 0, "too_close_to_tell": 3}}, "PBE0-D3(BJ) against ωB97M-V": {"on_each_member's_sign": {"agree": 3, "disagree": 0}, "on_each_pair's_order": {"agree": 1, "disagree": 0, "too_close_to_tell": 2}, "mean_difference": 0.157, "mean_absolute_difference_as_percent_of_the_mean_size": 97.9, "mean_absolute_difference_in_changes_between_members_as_percent_of_their_mean_size": null}, "r²SCAN-D4 against ωB97M-V": {"on_each_member's_sign": {"agree": 3, "disagree": 0}, "on_each_pair's_order": {"agree": 2, "disagree": 0, "too_close_to_tell": 1}, "mean_difference": 0.213, "mean_absolute_difference_as_percent_of_the_mean_size": 133.3, "mean_absolute_difference_in_changes_between_members_as_percent_of_their_mean_size": null}, "B2GP-PLYP-D3(BJ) against ωB97M-V": {"on_each_member's_sign": {"agree": 3, "disagree": 0}, "on_each_pair's_order": {"agree": 0, "disagree": 0, "too_close_to_tell": 3}, "mean_difference": 0.0433, "mean_absolute_difference_as_percent_of_the_mean_size": 27.1, "mean_absolute_difference_in_changes_between_members_as_percent_of_their_mean_size": null}, "CCSD(T) against ωB97M-V": {"on_each_member's_sign": {"agree": 2, "disagree": 0}, "on_each_pair's_order": {"agree": 0, "disagree": 0, "too_close_to_tell": 1}, "mean_difference": 0.12, "mean_absolute_difference_as_percent_of_the_mean_size": 80.0, "mean_absolute_difference_in_changes_between_members_as_percent_of_their_mean_size": 66.7}}}, {"quantity": "the peak of the total cross section for ionisation by electrons, in Å²", "methods_and_checks": ["The binary-encounter-Bethe (BEB) model, on PySCF's Hartree–Fock orbitals with its threshold moved to DFT's ionisation energy, or on G₀W₀'s levels from ωB97X-D3(BJ). Both have core potentials beyond Ne. On 1 measured peak cross section of a transition metal's compound, BEB on Hartree–Fock's levels is off by 0.30 Å² (2.0%), but that is too few to judge."], "members": [{"member": "Sc(NH2)(OEt)2 (X = NH2, amido)", "BEB on Hartree–Fock's levels": 19.7, "BEB on G₀W₀'s levels": 22.6}, {"member": "Sc(OH)(OEt)2 (X = OH, hydroxo)", "BEB on Hartree–Fock's levels": 18.8, "BEB on G₀W₀'s levels": 21.7}, {"member": "Sc(OEt)3 (X = OEt, ethoxo)", "BEB on Hartree–Fock's levels": 23.9, "BEB on G₀W₀'s levels": 27.5}], "agreement": {"BEB on G₀W₀'s levels against BEB on Hartree–Fock's levels": {"on_each_member's_sign": {"agree": 3, "disagree": 0}, "on_each_pair's_order": {"agree": 3, "disagree": 0}, "mean_difference": 3.13, "mean_absolute_difference_as_percent_of_the_mean_size": 15.1, "mean_absolute_difference_in_changes_between_members_as_percent_of_their_mean_size": 13.7}}}, {"quantity": "the mean static electronic polarisability, in Å³", "methods_and_checks": ["ωB97M-V without its VV10 term, in PySCF, with all electrons in x2c-TZVPPall and diffuse functions. The polarisability is the electronic part alone, from the dipole in small static fields. The check that follows covers only the members that are marked as within it. On 16 measured polarisabilities (of hydrides, halides, three metallocenes and OsO4), ωB97M-V is off by a mean of 0.31 Å³ (3.6%), which passes the limit of 6% that was set beforehand, as do its trends."], "members": [{"member": "Sc(NH2)(OEt)2 (X = NH2, amido)", "ωB97M-V": 15.8}, {"member": "Sc(OH)(OEt)2 (X = OH, hydroxo)", "ωB97M-V": 14.7}, {"member": "Sc(OEt)3 (X = OEt, ethoxo)", "ωB97M-V": 18.8}]}]}